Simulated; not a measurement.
{"material": "amorphous As₂₃Te₇₇", "nominal_atomic_percent": {"As": 23.0, "Te": 77.0}, "how_its_cells_were_made": "A learned potential (a NEP) cooled 6 melts of about 100 atoms (starting temperature 1200 K) at 0.7 to 2.1 K/ps, under 0.3 GPa, and another, PET-MAD, annealed them. VASP, in r²SCAN+rVV10 without spin, then relaxed each glass's atoms and volume at 0 K. The melts were cooled under a load, which was chosen to bring six trial glasses near their measured densities. So fast a quench leaves more disorder than a real glass has, and the composition may really crystallise or unmix.", "cells": 6, "density": {"method": "The volume that VASP's r²SCAN+rVV10 gave after the learned potential's quench.", "known_error": "It was about 4% under the measured density in 32 chalcogenide glasses and films.", "g_per_cm3": 5.53}, "thermal_conductivity": {"method": "Calculated by the harmonic theory of Allen and Feldman, in r²SCAN+rVV10 without spin, by our plane-wave PAW DFT code. That relaxed each cell's atoms again at its volume, to 0.003 eV/Å, and found its force constants by perturbation theory, at 300 eV and Γ. They were interpolated to 4×4×4 wavevectors, with the long-ranged forces of the Born charges. Those forces are left out in cells 1, 2, 4 and 6, where the filled and empty levels at that k-point, which may be a defect's, lie within 0.5 eV, and the levels there are smeared by 0.05 eV. A mode's diffusivity sums its couplings to the others by the heat flux, and we gave that sum's delta function a Gaussian's standard deviation of 0.25 to 0.28 meV, which is four spacings of the lower half of the modes. The modes have Bose–Einstein statistics, and the structure is frozen at every temperature. Anharmonicity, the long free paths of sound waves, any electrons' heat and a film's interfaces are left out.", "known_error": "It usually reads low, and it failed its check on changes. For about 35 chalcogenide glasses and films at room temperature, it gave a median of about 0.75 of the measured value, and 0.6 to 1.15 for eight in ten. Most bulk selenides read about 0.7, as did Ge₂Sb₂Te₅, the best-measured film, while one laboratory's films and two Te-rich glasses mostly read high. It followed the changes among bulk Ge–Ga–Se glasses, but among like tellurides it did worse than assuming none. Other temperatures are unchecked, and many such glasses soften or crystallise below 600 K.", "numerical_tests": "In tests on about ten chalcogenide cells, another k-point moved the value at 300 K by up to 4%, and the recommended 500 eV by about 1% at most. Leaving out the Born charges' forces lowered it by 2 to 6%. VASP's force constants, with our own sum, gave 7% more in one cell. Twice the atoms moved GeSe₂'s by −1 ± 3%.", "cautions": ["Some of these results are doubtful; see the notes after them."], "at_300_k_w_per_m_k": 0.136, "its_standard_error_over_the_cells": 0.005, "by_cell_at_300_k_w_per_m_k": {"1": 0.123, "2": 0.139, "3": 0.147, "4": 0.12, "5": 0.138, "6": 0.148}, "thermal_diffusivity_at_300_k_mm2_per_s": 0.117, "by_temperature_w_per_m_k": {"100 K": 0.129, "150 K": 0.133, "200 K": 0.135, "250 K": 0.136, "300 K": 0.136, "400 K": 0.136, "500 K": 0.137, "600 K": 0.137}, "notes_on_the_results": {"cautions": ["In cells 1, 2, 3, 5 and 6, some interpolated modes away from Γ are imaginary, and are left out.", "In cells 2 and 3, halving or doubling the Gaussian changes the value at 300 K by 10 to 12%.", "In cells 2 and 3, halving or doubling the Gaussian changes the value at 100 K by 11 to 13%."]}}, "minimum_thermal_conductivity": {"method": "Cahill and Pohl's formula, for comparison, with the speeds of sound from Voigt's averages of VASP's r²SCAN+rVV10 elastic constants. For those a learned potential proposed how the ions follow a strain.", "known_error": "It reads high. For about 35 chalcogenides, the value at 300 K was a median 1.3 times the measured one, and 1.1 to 2.1 for eight in ten. Such cells' Young's moduli average about 14% under the measured ones, so the speeds are probably a little low.", "longitudinal_and_transverse_speeds_km_per_s": [2.14, 1.17], "at_300_k_w_per_m_k": 0.23, "at_high_temperature_w_per_m_k": 0.23}, "thermodynamics": {"method": "Our harmonic sums over the same r²SCAN+rVV10 modes of our DFT code, at constant volume.", "known_error": "They weren't checked against measurements. They leave out anharmonicity, expansion, the glass transition and the configurational entropy.", "heat_capacity_j_per_g_k": {"100 K": 0.177, "150 K": 0.196, "200 K": 0.204, "250 K": 0.208, "300 K": 0.21, "400 K": 0.213, "500 K": 0.214, "600 K": 0.214}, "vibrational_entropy_at_300_k_j_per_k_and_mole_of_atoms": 49.4, "zero_point_energy_mev_per_atom": 18.4}, "vibrations": {"method": "Our sums over the same harmonic r²SCAN+rVV10 modes and Allen–Feldman diffusivities of our DFT code, with the cells pooled. A participation ratio is 1 where all atoms share a mode's energy equally.", "known_error": "They weren't checked against measurements. In four cells of various glasses, VASP's wavenumbers agreed within about 5 cm⁻¹ (root mean square). So small a cell describes the lowest band poorly, and overstates a localised mode's participation ratio.", "columns": ["per cent of the modes", "their mean diffusivity in mm²/s", "per cent of the conductivity at 300 K", "their mean participation ratio at Γ", "per cent of the infrared intensity at Γ, by the Born charges of cells 3 and 5"], "by_wavenumber_per_cm": {"0 to 20": [4.1, 0.511, 18.3, 0.44, 1.5], "20 to 40": [13.2, 0.25, 28.9, 0.49, 7.9], "40 to 60": [16.2, 0.168, 23.8, 0.46, 10.4], "60 to 80": [15.6, 0.117, 15.9, 0.42, 16.1], "80 to 100": [10.9, 0.072, 6.8, 0.31, 16.7], "100 to 120": [5.8, 0.036, 1.8, 0.15, 11.9], "120 to 140": [5.2, 0.024, 1.1, 0.11, 12.1], "140 to 160": [7.7, 0.025, 1.6, 0.13, 8.1], "160 to 180": [7.5, 0.016, 1.0, 0.11, 7.0], "180 to 200": [7.1, 0.01, 0.6, 0.07, 4.9], "200 to 220": [4.4, 0.006, 0.2, 0.06, 2.0], "220 to 240": [1.9, 0.002, 0.0, 0.03, 1.2], "240 to 260": [0.4, 0.0, 0.0, 0.03, 0.1]}}, "notes_on_the_results": {"remarks": ["1 of the 6 melts showed Bragg peaks at first, and ended amorphous only when cooled again, faster."]}, "run_times": ["r²SCAN+rVV10 relaxation, perturbation theory and Allen–Feldman sums in our DFT code, 4 runs (97 to 103 atoms): 1,977 to 3,545 s each on 16 vCPUs (AMD EPYC).", "r²SCAN+rVV10 relaxation, perturbation theory with a field and Allen–Feldman sums in our DFT code, 2 runs (97 atoms): 1,246 to 1,432 s each on 16 vCPUs (AMD EPYC)."]}